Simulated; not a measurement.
{"formula": "Ba4GaSbO8", "space_group": "Cmmm", "property": "phonon spectrum", "method": {"name": "harmonic phonons by finite displacements in r²SCAN", "program": "The DFT code for the forces and phonopy 4.13 for the interpolation, with our own scripts for the force constants and sums", "known_error": "In our tests of r²SCAN on insulators without moments, the highest optical frequency at Γ, without any longitudinal shift, was typically 1.3% from the measured one (91 crystals) and the entropy at 298 K 1.2% (62), with nine in ten within about 6 and 4%, but one soft polar mode was 30% too low."}, "notes": ["The force constants are from frozen waves at 6 distinct wavevectors, on a superlattice that is at least 11 Å across.", "The LO–TO splitting is from Born charges and ε∞ found by perturbation theory with r²SCAN.", "The sums over the modes are given whether or not the crystal survives to each temperature, and leave out anharmonicity and thermal expansion.", "An instability between the calculated wavevectors could be missed, as could a weak one to a uniform strain.", "The Debye temperature is that of a Debye spectrum with the same mean frequency, and can lie far from the usual one, which rests on the sound waves.", "The dispersion's lines are in the reciprocal axes of the conventional cell, and run from Γ up to the wave that doubles the primitive cell. A point with * is interpolated, which is least sure for the lowest branches, and can make a real mode imaginary. At ζ = 0 the longitudinal modes have their shift for that direction.", "Wavevectors q are in the reciprocal axes of the conventional cell. After ≡ comes the shortest equivalent one.", "The values leave out spin–orbit coupling.", "The remaining notes are on the crystal's structure and ground state.", "The gap in r²SCAN is typically 20 to 30% too narrow, by our tests."], "values": {"has_imaginary_modes": false, "highest_frequency_cm-1": 680, "optical_frequencies_at_gamma_cm-1": [81, 87, 91, 103, 108, 109, 116, 129, 138, 140, 153, 158, 167, 178, 180, 184, 186, 231, 244, 246, 264, 265, 278, 282, 301, 347, 353, 370, 371, 383, 386, 438, 463, 488, 535, 540, 579, 580, 680], "frequencies_at_zone_boundary_cm-1": {"q = (1, 0, 0) ≡ (0, 1, 0)": [48, 48, 76, 78, 82, 101, 102, 106, 111, 115, 128, 139, 140, 143, 152, 176, 178, 180, 184, 186, 231, 249, 252, 260, 260, 279, 285, 298, 349, 350, 370, 371, 388, 433, 441, 464, 505, 579, 580, 582, 585, 680], "q = (0, 0, 1/2)": [56, 65, 71, 78, 85, 100, 100, 100, 106, 119, 120, 135, 157, 165, 169, 169, 186, 198, 203, 213, 227, 233, 252, 261, 266, 301, 321, 332, 338, 361, 384, 390, 404, 433, 461, 490, 508, 531, 536, 540, 659, 671], "q = (1/2, 1/2, 0)": [65, 71, 73, 78, 95, 96, 96, 108, 113, 116, 122, 134, 161, 162, 167, 168, 182, 190, 194, 206, 227, 238, 251, 266, 266, 301, 312, 334, 337, 361, 372, 387, 419, 422, 433, 504, 508, 531, 540, 551, 659, 671], "q = (1/2, 1/2, 1/2)": [73, 74, 89, 93, 96, 97, 98, 104, 105, 108, 140, 141, 143, 154, 171, 172, 179, 180, 194, 202, 269, 276, 276, 286, 287, 290, 292, 320, 342, 347, 370, 411, 421, 426, 432, 489, 504, 548, 583, 584, 641, 648], "q = (1, 0, 1/2) ≡ (0, 1, 1/2)": [74, 79, 83, 84, 86, 88, 105, 108, 117, 121, 127, 131, 157, 164, 165, 171, 176, 184, 184, 199, 228, 244, 252, 265, 270, 302, 302, 332, 336, 360, 362, 383, 410, 414, 447, 508, 515, 532, 540, 555, 661, 669]}, "dispersion_cm-1": {"(ζ, 0, 0)": {"ζ = 0": [0, 0, 0, 87, 90, 91, 103, 108, 109, 116, 129, 140, 145, 153, 158, 167, 180, 184, 186, 208, 231, 246, 264, 265, 266, 282, 301, 326, 353, 370, 371, 383, 386, 438, 449, 463, 488, 535, 540, 579, 631, 680], "ζ = 1/2*": [60, 72, 78, 84, 89, 91, 94, 109, 114, 118, 129, 129, 161, 162, 166, 172, 179, 188, 195, 210, 227, 237, 250, 266, 266, 301, 313, 334, 337, 361, 373, 386, 411, 421, 451, 499, 509, 531, 539, 549, 659, 671], "ζ = 1": [48, 48, 76, 78, 82, 101, 102, 106, 111, 115, 128, 139, 140, 143, 152, 176, 178, 180, 184, 186, 231, 249, 252, 260, 260, 279, 285, 298, 349, 350, 370, 371, 388, 433, 441, 464, 505, 579, 580, 582, 585, 680]}, "(0, ζ, 0)": {"ζ = 0": [0, 0, 0, 81, 87, 91, 103, 108, 109, 116, 129, 138, 140, 153, 158, 178, 180, 184, 186, 205, 232, 244, 246, 264, 265, 278, 282, 301, 347, 353, 370, 371, 386, 438, 439, 463, 507, 540, 579, 580, 621, 680], "ζ = 1/2*": [30, 30, 65, 83, 84, 91, 92, 111, 113, 114, 126, 138, 139, 150, 168, 169, 180, 180, 186, 194, 231, 248, 248, 262, 263, 281, 282, 299, 348, 351, 370, 371, 409, 413, 437, 464, 510, 554, 579, 580, 610, 680], "ζ = 1": [48, 48, 76, 78, 82, 101, 102, 106, 111, 115, 128, 139, 140, 143, 152, 176, 178, 180, 184, 186, 231, 249, 252, 260, 260, 279, 285, 298, 349, 350, 370, 371, 388, 433, 441, 464, 505, 579, 580, 582, 585, 680]}, "(0, 0, ζ)": {"ζ = 0": [0, 0, 0, 81, 87, 91, 108, 109, 113, 116, 129, 138, 148, 153, 158, 167, 178, 184, 186, 211, 231, 244, 264, 265, 267, 278, 301, 334, 347, 370, 371, 383, 386, 438, 449, 463, 488, 535, 540, 580, 631, 680], "ζ = 1/4*": [35, 37, 71, 75, 85, 95, 101, 104, 105, 118, 128, 137, 145, 164, 168, 173, 175, 187, 207, 209, 237, 238, 239, 270, 270, 281, 322, 330, 339, 367, 377, 386, 394, 437, 453, 489, 489, 524, 536, 569, 644, 677], "ζ = 1/2": [56, 65, 71, 78, 85, 100, 100, 100, 106, 119, 120, 135, 157, 165, 169, 169, 186, 198, 203, 213, 227, 233, 252, 261, 266, 301, 321, 332, 338, 361, 384, 390, 404, 433, 461, 490, 508, 531, 536, 540, 659, 671]}}, "density_of_states": {"bin_width_cm-1": 40, "percent_of_modes": [0, 6, 16, 9, 13, 5, 9, 6, 6, 6, 6, 1, 5, 4, 3, 1, 4]}, "mean_frequency_cm-1": 273, "mean_frequency_by_element_cm-1": {"Ba": 111, "Ga": 200, "Sb": 243, "O": 367}, "debye_temperature_of_the_mean_frequency_K": 524, "widest_gap_cm-1": 0, "zero_point_energy_meV_per_atom": 50.8, "vibrational_free_energy_meV_per_atom": {"50 K": 51, "100 K": 48, "200 K": 35, "298 K": 12, "600 K": -95, "1000 K": -294}, "vibrational_entropy_J_per_K_mol_atoms": {"50 K": 2.3, "100 K": 7.7, "200 K": 17.7, "298 K": 25.5, "600 K": 41.4, "1000 K": 53.7}, "isochoric_heat_capacity_J_per_K_mol_atoms": {"50 K": 4.8, "100 K": 11.0, "200 K": 17.9, "298 K": 21.0, "600 K": 23.8, "1000 K": 24.5}, "isochoric_specific_heat_at_298_K_J_per_g_K": 0.338, "mean_on_site_force_constant_N_per_m": {"Ba": 116, "Ga": 211, "Sb": 568, "O": 148}, "rms_displacement_along_one_axis_at_298_K_Å": {"Ba": 0.08, "Ga": 0.077, "Sb": 0.059, "O": 0.09}, "rms_displacement_along_one_axis_at_0_K_Å": {"Ba": 0.035, "Ga": 0.039, "Sb": 0.029, "O": 0.06}, "rms_displacement_by_axis_at_298_K_Å": {"Ba": {"a": 0.084, "b": 0.073, "c": 0.083}, "Ga": {"a": 0.083, "b": 0.065, "c": 0.082}, "Sb": {"a": 0.059, "b": 0.061, "c": 0.059}, "O": {"a": 0.092, "b": 0.087, "c": 0.091}}}, "structure": {"cell": {"a": 5.8, "b": 13.136, "c": 5.794}, "sites": [["Ba", "4i", 0, 0.3535, 0], ["Ba", "4j", 0, 0.1435, 0.5], ["Ga", "2a", 0, 0, 0], ["Sb", "2c", 0.5, 0, 0.5], ["O", "4i", 0, 0.1468, 0], ["O", "4j", 0, 0.347, 0.5], ["O", "8o", 0.2566, 0, 0.2563]], "relaxed_in": "r²SCAN", "starting_structure": "a calculated one, made by putting other elements into a structure from the Materials Project or the Crystallography Open Database and relaxing it with the learned potential PET-OMat"}, "ground_state": {"method": "r²SCAN", "program": "dft", "energy_above_hull_meV_per_atom": 0, "magnetic_order": "none"}, "notes_on_the_results": {"notes": ["The optical frequencies at Γ are without the shift of the longitudinal modes, which takes none above the highest.", "The zone's boundary is listed only where a wave doubles the cell. The softest mode there has 57% of its kinetic energy on Ba, 17% on Sb and 16% on O, and moves the atoms mostly along a.", "The spectrum has no gap wider than 6 cm⁻¹."]}, "run_times": {"this_property": ["r²SCAN single point, 17 runs (14 atoms, 96 k-points): 17 to 27 s each on 4 vCPUs (AMD EPYC), summing to 6.8 min.", "r²SCAN single point, 48 runs (28 atoms, 48 k-points): 14 to 22 s each on 16 vCPUs (AMD EPYC), summing to 14 min.", "r²SCAN DFPT permittivity and Born charges with their ground state (14 atoms, 48 k-points, further k-points of its own for the field's response): 14 s on 16 vCPUs (AMD EPYC).", "phonopy, phonon spectrum and thermal properties from given force constants (14 atoms): 9 s on 4 vCPUs (Intel Xeon).", "phonopy, phonon density of states from given force constants (14 atoms): 4 s on 4 vCPUs (Intel Xeon).", "phonopy, phonon dispersion from given force constants (14 atoms): 3 s on 4 vCPUs (Intel Xeon).", "Together these used 4.4 vCPU-hours."]}}